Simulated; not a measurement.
{"formula": "V2Ni3Rh4", "space_group": "C2/m", "property": "Bader charges", "method": {"name": "r²SCAN, with Bader's analysis of the density", "program": "our DFT code", "known_error": "In our tests on over 100 crystals, our DFT code's and VASP's mean charges of an element differed by 0.01 e in the median, and by about 0.3 e at most, in perchlorates, where our DFT code's match a calculation with all the electrons."}, "notes": ["Sites are numbered by element in the order of the structure's list, and are given only where an element's atoms differ by 0.05 e or more.", "A Bader charge is not an oxidation state: in a salt it's usually smaller, and in an alloy it also counts how the atoms share the space.", "Our own script averages the atoms' charges, and gives any maximum of the density on a bond between two like atoms of a non-metal or metalloid to those atoms.", "Electrons between the atoms, as in an electride, count as an atom's unless the density has a maximum there."], "caution": "The crystal's structure or ground state is in some doubt; see the notes after the results.", "values": {"mean_charges_e": {"V": 1.25, "Ni": -0.08, "Rh": -0.56}, "charges_of_unlike_sites_e": {"Rh1": -0.53, "Rh2": -0.59}, "mean_basin_volumes_Å3": {"V": 9.1, "Ni": 11.2, "Rh": 15.3}}, "structure": {"cell": {"a": 8.03, "b": 3.747, "c": 7.765, "beta": 105.23}, "sites": [["V", "4i", 0.3304, 0, 0.7814], ["Ni", "2a", 0, 0, 0], ["Ni", "4i", 0.3348, 0, 0.4539], ["Rh", "4i", 0.0068, 0, 0.3363], ["Rh", "4i", 0.3357, 0, 0.1135]], "relaxed_in": "r²SCAN", "starting_structure": "a calculated one from the Alexandria database"}, "ground_state": {"method": "r²SCAN", "program": "our DFT code", "energy_above_hull_meV_per_atom": 59, "magnetic_order": "ferrimagnetic"}, "notes_on_the_results": {"notes": ["The remaining notes are on the crystal's structure and ground state.", "DFT often gives a metal weak moments that the real one lacks, so this one's may not be real."]}, "run_times": {"this_property": ["Our DFT code, r²SCAN single point with Bader charges (9 atoms, 768 k-points, spin-polarised): 65 s on 16 vCPUs (AMD EPYC)."]}}